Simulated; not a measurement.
{"formula": "YMg2P2", "space_group": "P-3m1", "property": "orbital make-up of the electronic states", "method": {"name": "r²SCAN, with Löwdin's projections of the states", "program": "our DFT code", "known_error": "In our tests on 61 crystals, our DFT code and VASP agreed within 0.05 eV on a centre and 1 point on a share nine times in ten, but another choice of orbitals often changes a share by 10 to 60% of itself, and typically moves a centre by 0.1 eV, or by 0.3 for an early metal's d and 0.7 for a metal's p."}, "notes": ["Our DFT code projects the states on free atoms' orbitals, made orthogonal by Löwdin's method, and our own script averages over energy, so counts and shares are approximate.", "A shell's centre is the mean energy of the middle 80% of its filled states, over all its element's atoms, and its marks are the means around their 10% and 90% points. Its count includes its share of the bonds, so a formally empty shell has one too.", "Energies are from the Fermi level, and states are counted down to −17 eV. A shell may have gaps between its marks, so its centre is a mean and needn't be a level. Weight in a distant band can pull a mark far out, and the centre too.", "Densities of states are of both spins, and are converged to about 5%, except beside narrow peaks and in dips. Those at the Fermi level are averaged over about 0.1 eV, so beside a steep edge they take in its tail.", "The rest of the states lies in shells that aren't named, such as most elements' outer s, or in no orbital, as between the atoms. Most metals' empty p shells aren't projected on, so their neighbours' counts and shares take in part of that weight.", "The d shell of Y is wide enough to take in part of the neighbours' states, so its weight in the filled states and at the Fermi level can be too high."], "values": {"filled_shells": {"Y 4d": {"electrons_per_atom": 2.3, "centre_eV": null, "lower_mark_eV": null, "upper_mark_eV": -0.3}, "P 3p": {"electrons_per_atom": 4.6, "centre_eV": -4.17, "lower_mark_eV": -5.8, "upper_mark_eV": -3.0}}, "states_at_the_fermi_level_per_eV_per_atom": 0.28, "mean_states_per_eV_per_atom_in_ranges_from_the_fermi_level": {"−1.5 to 0 eV": 0.13, "−0.3 to 0 eV": 0.26, "0 to 0.3 eV": 0.36, "0 to 1.5 eV": 0.43}, "shares_at_the_fermi_level_percent": {"Y 4d": 68, "P 3p": 11, "the rest": 22}, "states_at_the_fermi_level_per_eV_per_atom_of_its_element": {"Y 4d": 0.96, "P 3p": 0.075}}, "structure": {"cell": {"a": 4.178, "c": 6.769}, "sites": [["Y", "1a", 0, 0, 0], ["Mg", "2d", "1/3", "2/3", 0.3611], ["P", "2d", "1/3", "2/3", 0.752]], "relaxed_in": "r²SCAN", "starting_structure": "a calculated one from the Alexandria database"}, "ground_state": {"method": "r²SCAN", "program": "our DFT code", "energy_above_hull_meV_per_atom": 77, "magnetic_order": "none"}, "notes_on_the_results": {"notes": ["Part of Y 4d lies far down, among the s bands, which pull its lower mark down to −9.4 eV, and can pull its centre too, which comes out at −3.50 eV, so neither is given as a value.", "Within 1.5 eV of the Fermi level the density of states, per eV and atom and averaged over about 0.1 eV, is highest (0.64) at +0.85 eV. Unaveraged, it is under 0.002, as in a gap or a very light band, from about −2.08 to −0.98 eV."]}, "run_times": {"this_property": ["Our DFT code, r²SCAN single point with density of states (5 atoms, 600 k-points, 3,240-point k-mesh for the density of states): 22 s on 4 vCPUs (AMD EPYC)."]}}